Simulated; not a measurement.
{"formula": "BaSrRhAs", "space_group": "Amm2", "property": "Bader charges", "method": {"name": "r²SCAN+rVV10, with Bader's analysis of the density", "program": "our DFT code", "known_error": "In our tests on over 100 crystals, our DFT code's and VASP's mean charges of an element differed by 0.01 e in the median, and by about 0.3 e at most, in perchlorates, where our DFT code's match a calculation with all the electrons."}, "notes": ["A Bader charge is not an oxidation state: in a salt it's usually smaller, and in an alloy it also counts how the atoms share the space.", "Our own script averages the atoms' charges, and gives any maximum of the density on a bond between two like atoms of a non-metal or metalloid to those atoms.", "Electrons between the atoms, as in an electride, count as an atom's unless the density has a maximum there."], "caution": "The crystal's structure or ground state is in some doubt; see the notes after the results.", "structure": {"cell": {"a": 4.679, "b": 4.755, "c": 10.003}, "sites": [["Ba", "2a", 0, 0, 0], ["Sr", "2b", 0.5, 0, 0.2972], ["Rh", "2a", 0, 0, 0.7058], ["As", "2b", 0.5, 0, 0.6109]], "relaxed_in": "r²SCAN+rVV10", "starting_structure": "a calculated one from the Alexandria database"}, "values": {"mean_charges_e": {"Ba": 1.09, "Sr": 1.32, "Rh": -1.09, "As": -1.33}, "mean_basin_volumes_Å3": {"Ba": 28.6, "Sr": 20.8, "Rh": 30.0, "As": 31.8}}, "ground_state": {"method": "r²SCAN+rVV10", "program": "our DFT code", "energy_above_hull_meV_per_atom": 97, "magnetic_order": "none"}, "notes_on_the_results": {"notes": ["The remaining notes are on the crystal's structure and ground state.", "The ground state's bands, in r²SCAN+rVV10, touch or overlap only slightly, and that functional can close a real gap."]}, "run_times": {"this_property": ["Our DFT code, r²SCAN+rVV10 single point with Bader charges (4 atoms, 1,890 k-points): 13 s on 16 vCPUs (AMD EPYC)."]}}